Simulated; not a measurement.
{"formula": "NbNi9Al2", "space_group": "P4/mmm", "property": "electric field gradients and quadrupole couplings", "method": {"name": "r²SCAN", "program": "our DFT code", "known_error": "In our tests on 74 crystals, none a known magnet or with a U, 83 quadrupole couplings lay typically 10% from the measured ones, but small ones can be far off, and in four salts with nearly degenerate d orbitals Fe's Mössbauer splittings were mostly 1.6 to 3 times too large."}, "notes": ["The gradients are for atoms at rest. Vzz is the tensor's principal value of largest size. A coupling is the size of eQVzz/h, for the isotope's tabulated quadrupole moment Q (Stone, IAEA, INDC(NDS)-0833, 2021). A site's number counts its element's sites in the structure's order.", "The gradient at Ni1, Ni2, Ni3 and Ni4 is less sure than the known error says. In our repeats of gradients over 0.3 × 10²¹ V/m² that passed our other checks, our DFT code's and VASP's sizes differed by over a quarter at 17 of 48 sites of Ni and 12 of 44 of Ir, against 4% of all others.", "The gradients are those of the magnetic state, whose order, uneven filling of the orbitals or slight distortion can give a site a gradient or an asymmetry that the structure's symmetry forbids. Where it makes a site's atoms differ, the largest is given. An NQR line leaves out the hyperfine field of that order, which would split it."], "caution": "Some of these results are doubtful; see the notes after them.", "structure": {"cell": {"a": 3.581, "c": 10.574}, "sites": [["Nb", "1a", 0, 0, 0], ["Ni", "1c", 0.5, 0.5, 0], ["Ni", "2e", 0, 0.5, 0.5], ["Ni", "2h", 0.5, 0.5, 0.3367], ["Ni", "4i", 0, 0.5, 0.1718], ["Al", "2g", 0, 0, 0.3392]], "relaxed_in": "r²SCAN", "starting_structure": "a calculated one from the Materials Project"}, "values": {"sites": {"Nb": {"Vzz_1e21_V_per_m2": 1.49, "asymmetry": 0.0, "isotope": "93Nb", "quadrupole_coupling_size_MHz": 11.5, "highest_NQR_line_MHz": 1.92}, "Ni1": {"Vzz_1e21_V_per_m2": -4.1, "asymmetry": 0.0, "isotope": "61Ni", "quadrupole_coupling_size_MHz": 16.0, "highest_NQR_line_MHz": 8.02}, "Ni2": {"Vzz_1e21_V_per_m2": -2.34, "asymmetry": 0.2, "isotope": "61Ni", "quadrupole_coupling_size_MHz": 9.18, "highest_NQR_line_MHz": 4.62}, "Ni3": {"Vzz_1e21_V_per_m2": -2.19, "asymmetry": 0.0, "isotope": "61Ni", "quadrupole_coupling_size_MHz": 8.58, "highest_NQR_line_MHz": 4.29}, "Ni4": {"Vzz_1e21_V_per_m2": -2.86, "asymmetry": 0.02, "isotope": "61Ni", "quadrupole_coupling_size_MHz": 11.2, "highest_NQR_line_MHz": 5.6}, "Al": {"Vzz_1e21_V_per_m2": 0.02}}}, "ground_state": {"method": "r²SCAN", "program": "our DFT code", "energy_above_hull_meV_per_atom": 0, "magnetic_order": "ferromagnetic", "kind_of_order_is_decided_in_this_method": false}, "notes_on_the_results": {"notes": ["At Al, a coarser mesh of k-points changes the gradient by 29%.", "By Löwdin's projections, Al's p orbital along the axis of Vzz holds 0.85 electrons, and the two across it 0.85 each on average. These counts move charge from anions to cations, so they compare only between sites with like neighbours, and to about 0.03 electron. In our tests an imbalance of under 0.2 electron followed the gradient poorly.", "At Nb, Ni1, Ni2, Ni3 and Ni4, a coarser mesh of k-points may change the gradient by up to a quarter, or by 0.04 × 10²¹ V/m² where it is small.", "At Al the asymmetry comes out as 0.00, with Vzz along c, and 27Al's coupling and highest NQR line as 0.081 and 0.024 MHz. Only Vzz is given as a value, and it shows only that the gradient is near zero, since in a metal so small a one may be mostly the k-mesh's noise.", "The remaining notes are on the crystal's structure and ground state.", "The magnetic order is undecided, since the lowest states are too close to rank with confidence. DFT often gives a metal weak moments that the real one lacks, so this one's may not be real."]}, "run_times": {"this_property": ["Our DFT code, r²SCAN single point with electric field gradients, 2 runs (12 atoms, spin-polarised): 29 s (726 k-points) and 54 s (1,296 k-points) on 16 vCPUs (AMD EPYC).", "Our DFT code, r²SCAN single point (12 atoms, 784 k-points, spin-polarised): 44 s on 16 vCPUs (AMD EPYC).", "Together these used 34 vCPU-minutes."]}}